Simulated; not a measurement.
{"formula": "EuAu2", "space_group": "Imma", "property": "Bader charges", "method": {"name": "r²SCAN, with Bader's analysis of the density", "program": "our DFT code", "known_error": "In our tests on over 100 crystals, our DFT code's and VASP's mean charges of an element differed by 0.01 e in the median, and by about 0.3 e at most, in perchlorates, where our DFT code's match a calculation with all the electrons."}, "notes": ["A Bader charge is not an oxidation state: in a salt it's usually smaller, and in an alloy it also counts how the atoms share the space.", "Our own script averages the atoms' charges, and gives any maximum of the density on a bond between two like atoms of a non-metal or metalloid to those atoms.", "Electrons between the atoms, as in an electride, count as an atom's unless the density has a maximum there.", "The values leave out spin–orbit coupling.", "The remaining notes are on the crystal's structure and ground state.", "r²SCAN puts Eu's filled 4f levels too high, which narrows the gap of a compound of divalent Eu or closes it, and its volume can be 5% too small.", "r²SCAN can choose the wrong magnetic order in a metal."], "caution": "The crystal's structure or ground state is in some doubt; see the notes after the results.", "structure": {"cell": {"a": 4.72, "b": 7.283, "c": 8.223}, "sites": [["Eu", "4e", 0, 0.25, 0.0361], ["Au", "8h", 0, 0.0397, 0.6636]], "relaxed_in": "r²SCAN", "starting_structure": "a calculated one from the Materials Project"}, "values": {"mean_charges_e": {"Eu": 1.43, "Au": -0.71}, "mean_basin_volumes_Å3": {"Eu": 19.7, "Au": 25.5}}, "ground_state": {"method": "r²SCAN", "program": "our DFT code", "energy_above_hull_meV_per_atom": 0, "magnetic_order": "ferromagnetic"}, "notes_on_the_results": {"notes": ["The remaining notes are on the crystal's structure and ground state.", "Spin–orbit coupling takes the ground state's density of states at the Fermi level from 0.42 to 0.59 per eV per atom. So large a change may come from a sharp peak, and is then unreliable."]}, "run_times": {"this_property": ["Our DFT code, r²SCAN single point with Bader charges (6 atoms, 768 k-points, spin-polarised): 23 s on 16 vCPUs (AMD EPYC)."]}}